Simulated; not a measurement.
{"film": "amorphous InGaZnO₄", "defect": "one H in an oxygen vacancy", "series": "Single H atoms in oxygen vacancies in amorphous InGaZnO₄, from site to site", "method": "Plane-wave PAW DFT in our DFT code, at the one k-point (¼, ¼, ¼) and at the film's own fixed lattice. r²SCAN found the structures, with the middle of a smooth cutoff at 330 eV in the searches and then at 540 eV. HSE06, DD-PBE0 and HISS are single points at those structures, at 510 eV. DD-PBE0 has 1/ε∞ = 0.276 of exact exchange, by the film's calculated ε∞, and HISS is a double range-separated hybrid. An even number of electrons was relaxed without spin, and then tested for a lower magnetic state in r²SCAN, but in the hybrids only at saddles with a narrow gap. \"HSE06, relaxed\" is no single point, but has each structure converged again in HSE06. At each charge DFT relaxed starting structures about the site, and for a full shell that stayed there a learned potential proposed more. The lowest form at the site was taken, which needn't be the lowest in the cell. Where hops were searched, it then settled, step by step, into any lower minimum that it reaches with its electrons kept, either over less than 0.2 eV or, if that minimum is no hop away, by a way no higher than its lowest hop. Values are for the settled form unless they say otherwise. Only forms with the H on metal were searched, and a hydroxyl beside trapped electrons may lie lower. Further electrons count as the defect's if a metal within 4.2 Å of the H has a good share of them, so their trap may be a new bond beside it. Some starts at −1 moved metals or an O by 1 to 3 Å to make room for one, and how fast such a form arises is unknown. The learned potential followed up only the first round of those starts, and only where that gave a new or lower form. A formation energy has the Fermi level at the conduction edge, counts O from ½O₂ and H from ½H₂ at rest, and has Kumagai and Oba's correction for a charge's images. A level (q/q′) is the Fermi level at which those charges tie. Levels are counted from the same method's conduction edge in the perfect cell, with its atoms at rest, so a negative one is in the gap and a positive one in the band. That edge is at Γ, from a 2×2×2 mesh. Electrons that spread over more than a quarter of the atoms are the band's, and give no value. Atoms' shares and charges, lengths and harmonic wavenumbers are r²SCAN's. A free energy adds the ideal gas and three modes for each atom that comes or goes, and no other change in the film's vibrations or edges. To see whether the glass itself had relaxed, each full shell's form was undone, with any missing O put back in the best of up to 25 holes. A form one hop away wasn't, and may include such a gain. It's the end of one of the lowest few hops, and others may end lower. In, Ga and Zn count as bonded to O within 2.65, 2.35 and 2.5 Å, and to H within 2.45, 2.2 and 2.25. A bond to O is broken or made if it passes that by 0.15 Å on both sides. Coordinates are in Å from the O, the vacant site, the H or the middle of two H.", "film's_making": "The film is modelled by 8 cubic, periodic and stoichiometric cells of 168 atoms, with no surface and no hydrogen of their own. A learned potential cooled each from a melt, at 10 K/ps from 1,900 to 700 K, at no pressure. r²SCAN relaxed the cells to zero pressure, though a cube keeps a shear stress of about 1 GPa, and aged them: it put a vacancy (neutral, and +2) or a proton at each O, or a hydride beside each metal atom, relaxed, undid that and relaxed again, and kept any form that was over 0.04 eV lower with no O–O or metal–metal bond. A wider search can still find lower ones. A sputtered or ALD film isn't made so, and its structure may differ.", "known_errors": "At 34 sites r²SCAN's search was repeated with twice the effort and another seed. Of their 60 forms, 49 kept their energy within 0.05 eV. Seven came out lower, by up to 0.4 eV (about 30% of r²SCAN's gap), and four higher, by up to 0.75. Forms in five compositions were relaxed again in cells eight times as large, in r²SCAN at the lower cutoff and with no new search. Some bare vacancies then gave their electrons to the band, and fell by 0.4 to 1.5 eV (30% of r²SCAN's gap or more), so the small cell can hold forms that a film wouldn't. They were all three neutral ones whose filled level lay within 0.3 eV of the conduction edge, three of 13 from there to 0.7, and seven of nine at +1 within 0.6, but none of 13 deeper forms. With electrons kept at the defect, 39 levels moved by 0.05 eV (root mean square; 4% of that gap), and 81 formation energies by 0.06, but 20 others, in which more than five atoms move over 0.5 Å, by 0.18 (15%). At the same structures, 16 r²SCAN levels differed in VASP by 0.04 eV, and 40 formation energies by 0.07 (root mean squares; 3 and 5% of the gap). From each method's conduction edge, 29 levels lay on average 0.57 eV higher in r²SCAN than in the RPA with G₀W₀'s edge, and 0.40 higher in HSE06 (19 and 14% of G₀W₀'s gap). DD-PBE0's and HISS's differed from the RPA's by 2 and 5% of it (root mean squares), though their gaps are 17% wider. Those tests were made before starts that rearrange the film were added at −1. With about twice the starts, that form's energy then stayed within 0.05 eV at 11 of 16 sites, fell at two, by up to 0.7 eV (about half of r²SCAN's gap), and rose at three, by up to 0.5. In cells eight times as large, 20 forms with two electrons trapped beside one H were relaxed again too. Five of the nine whose filled level lay over r²SCAN's conduction edge or within 0.3 eV of it gave them to the band, but none of 11 deeper ones. With their electrons kept, their levels moved by 0.05 eV (root mean square; 3% of r²SCAN's gap). ", "lab_check": "We found no measured thermodynamic level or formation energy of this defect in an amorphous film, so those and their trends with composition are unchecked. In crystalline ZnO, r²SCAN makes H on an O site a shallow donor, as is observed. Five of hydrogen's harmonic wavenumbers in crystalline ZnO and In₂O₃ were 5.3% from measured ones in r²SCAN (root mean square, with the stretches' anharmonicity taken out), which just misses our bar of 5%. This defect's two were 8% low and 5% high. HSE06's gap of amorphous InGaZnO₄ is 21% under measured ones, and DD-PBE0's and HISS's are 8 to 9% over.", "cell": {"atoms": "In24 Ga24 Zn24 O96", "side_Å": 12.92, "film's_density_g/cm³": 5.84}, "site": "cell 3, site 119 (InGaZn2), an O that was chosen at random, apart from its cell's others", "that_O_in_the_perfect_film": {"its_metals_(and_how_many_O_each_has)": "Ga at 1.86 Å (4 O), Zn at 2.03 Å (5 O), Zn at 2.16 Å (5 O), In at 2.26 Å (6 O)", "Bader_charge_e": -1.32, "electron's_potential_energy_over_the_mean_at_O_eV": -0.11, "atoms_within_3.5_Å_xyz": "O 0.00 0.00 0.00; Ga -1.78 -0.41 0.35; Zn 1.36 0.35 1.47; Zn 0.64 -1.71 -1.15; In 0.88 1.52 -1.43; O 1.19 -0.38 -2.50; O 2.18 1.77 0.23; O -2.29 -1.60 -0.89; O 0.54 -2.93 0.34; O 0.60 -0.79 2.87; O -2.77 1.15 0.50; O -2.05 -1.20 2.06; O -0.81 2.95 -1.09; In -0.28 -2.56 2.18; Ga -2.47 2.04 -1.15; Zn -1.63 -1.13 -2.78"}, "cell's_gap_eV": {"r²SCAN": 1.26, "HSE06": 2.38, "DD-PBE0": 3.33, "HISS": 3.27, "HSE06, relaxed": 2.4}, "calculated_static_permittivity_in_the_correction": 13.1, "charges": [{"charge": "+1", "starting_structures": "26", "hydrogen_is": "H on metal", "hydrogen": [{"nearest_O_Å": 2.643, "its_metals": "Ga at 1.61 Å (3 O), Zn at 1.94 Å (4 O)", "Bader_charge_e": -0.45}], "from_the_chosen_site_Å": 0.61, "film's_change": {"furthest_move": "Zn by 0.91 Å", "move_over_0.5_Å": "2 Zn and 2 O", "bonds_broken": "3 Ga–O and 1 Zn–O", "bonds_made": "2 Ga–O and 3 Zn–O"}, "atoms_within_3.5_Å_xyz": "H 0.00 0.00 0.00; Ga -1.51 -0.55 -0.05; Zn 1.09 0.73 1.43; O 2.09 1.61 -0.03; O 1.08 -1.01 2.33; O 0.81 -0.33 -2.62; O -2.59 0.95 -0.05; O -1.76 -1.36 1.64; In 1.26 1.63 -1.89; O -1.89 -1.72 -1.34; Zn 1.04 -2.06 -1.82; In 0.05 -2.68 1.66; O 0.86 -3.03 -0.21; O -0.17 1.43 2.93; O -0.55 2.81 -1.64; Ga -2.22 1.87 -1.66; Zn -1.40 -0.07 3.18", "H's_wavenumbers_cm⁻¹": [1740, 786, 630], "formation_energy_eV": {"r²SCAN": 3.05, "HSE06": 3.1, "DD-PBE0": 3.53, "HISS": 3.69, "HSE06, relaxed": 3.14}, "of_which_the_images'_correction_in_r²SCAN_eV": 0.07, "to_add_for_a_free_energy_eV": {"for its H, against 0.05 bar of H₂": {"100 °C": 0.31}, "note": "Those two gases can't be in equilibrium together. In H₂, water sets a far lower potential for O, which wasn't calculated."}}, {"charge": "0", "starting_structures": "10, of which 8 gave electrons to the conduction band", "hydrogen_is": "H on metal", "hydrogen": [{"nearest_O_Å": 2.69, "its_metals": "Zn at 1.70 Å (4 O), Zn at 1.86 Å (4 O)", "Bader_charge_e": -0.48}], "trapped_electrons": {"of_the_highest_filled_level": "In with 4 O has 22% (and gains 0.41 e), Ga with 3 O has 15% (and gains 0.31 e)", "closest_of_those_metals": "In–Ga at 2.85 Å, against 3.34 in the perfect film"}, "from_the_chosen_site_Å": 0.45, "film's_change": {"furthest_move": "O by 0.83 Å", "move_over_0.5_Å": "1 O, 1 Zn and 1 Ga", "bonds_broken": "1 In–O and 1 Zn–O", "bonds_made": "1 Ga–O and 1 Zn–O"}, "trapped_electrons'_Kohn–Sham_level_eV": {"r²SCAN": -0.38, "HSE06": -1.02, "DD-PBE0": -1.89, "HISS": -1.65, "HSE06, relaxed": -0.94}, "formation_energy_eV": {"r²SCAN": 4.74, "HSE06": 4.61, "DD-PBE0": 4.65, "HISS": 4.99, "HSE06, relaxed": 4.62}}, {"charge": "−1", "starting_structures": "68, of which 42 gave electrons to the conduction band, 1 trapped their charge elsewhere in the film and 1 went to another place or bonding", "hydrogen_is": "H on metal", "hydrogen": [{"nearest_O_Å": 2.567, "its_metals": "Zn at 1.64 Å (4 O), Zn at 1.77 Å (3 O)", "Bader_charge_e": -0.45}], "trapped_electrons": {"of_the_highest_filled_level": "In with 3 O has 20% (and gains 0.68 e), Ga with 3 O has 15% (and gains 0.50 e)", "closest_of_those_metals": "In–Ga at 2.57 Å, against 3.34 in the perfect film"}, "from_the_chosen_site_Å": 0.57, "film's_change": {"furthest_move": "O by 1.03 Å", "move_over_0.5_Å": "4 O, 1 Ga and 1 Zn", "bonds_broken": "2 In–O and 1 Ga–O", "bonds_made": "1 Ga–O and 2 Zn–O"}, "atoms_within_3.5_Å_xyz": "H 0.00 0.00 0.00; Zn 1.01 0.53 1.17; Zn 0.32 -1.24 -1.22; O 0.09 0.16 -2.56; O 0.17 -2.66 0.06; O 0.24 -0.57 2.63; O 1.80 2.02 -0.15; O -2.21 1.65 0.18; In 0.61 2.08 -1.86; In -0.72 -2.26 1.87; Ga -3.03 -0.02 0.40; O -2.74 -1.15 -1.00; O 2.41 -1.40 -1.56; O 2.82 -0.55 1.41; O -2.48 -1.04 1.95", "H's_wavenumbers_cm⁻¹": [1595, 891, 724], "trapped_electrons'_Kohn–Sham_level_eV": {"r²SCAN": -0.33, "HSE06": -1.01, "DD-PBE0": -1.87, "HISS": -1.6, "HSE06, relaxed": -1.08}, "formation_energy_eV": {"r²SCAN": 4.66, "HSE06": 4.2, "DD-PBE0": 3.83, "HISS": 4.14, "HSE06, relaxed": 4.17}, "of_which_the_images'_correction_in_r²SCAN_eV": 0.11, "to_add_for_a_free_energy_eV": {"note": "Those two gases can't be in equilibrium together. In H₂, water sets a far lower potential for O, which wasn't calculated."}}], "level_(+1/−1)_from_the_conduction_edge_eV": {"r²SCAN": 0.8, "HSE06": 0.55, "DD-PBE0": 0.15, "HISS": 0.23, "HSE06, relaxed": 0.52}, "stable_charge_at_the_conduction_edge,_before_any_hop": {"r²SCAN": "+1", "HSE06": "+1", "DD-PBE0": "+1", "HISS": "+1", "HSE06, relaxed": "+1"}, "those_methods_agree_on_it": true, "formation_energy_of_this_site's_vacancy_with_no_H,_before_any_settling_elsewhere,_by_charge_eV": {"+2": {"r²SCAN": 3.0, "HSE06": 3.15, "DD-PBE0": 4.0, "HISS": 4.18, "HSE06, relaxed": 3.22}, "0": {"r²SCAN": 4.09, "HSE06": 3.93, "DD-PBE0": 4.01, "HISS": 4.43, "HSE06, relaxed": 3.95}}, "energy_of_filling_it_from_H₂,_for_each_H,_with_electrons_at_the_conduction_edge_eV": {"from charge 0 to +1": {"r²SCAN": -1.04, "HSE06": -0.83, "DD-PBE0": -0.49, "HISS": -0.74, "HSE06, relaxed": -0.8}, "from charge +2 to +1": {"r²SCAN": 0.05, "HSE06": -0.05, "DD-PBE0": -0.47, "HISS": -0.49, "HSE06, relaxed": -0.08}}, "notes": ["At charge 0, in r²SCAN, the highest filled level lies over the conduction edge or within 0.6 eV of it, so in a larger cell the band may take its electrons.", "At charge 0, the program warns of unconfirmed_state in r²SCAN, HSE06, DD-PBE0, HISS and relaxed HSE06."], "note_on_the_runs": "A run of rough relaxations has up to four, with the time of all and the steps of the longest.", "run_times": ["rough r²SCAN relaxations of a search, in our DFT code, 40 runs (168 atoms): 67 to 1,819 s each on 4 vCPUs (AMD EPYC, Intel Xeon).", "relaxations with a learned potential, and not DFT, 2 runs (168 atoms): 8 to 9 s each on one shared H100.", "rough r²SCAN relaxations of a search, in our DFT code, 13 runs (168 atoms): 33 to 675 s each on 8 vCPUs (AMD EPYC).", "r²SCAN relaxation and single point, in our DFT code, 6 runs (168 atoms): 182 to 800 s each on 8 vCPUs (AMD EPYC, Intel Xeon).", "single points in HSE06, DD-PBE0, HISS, with the search for lower states, in our DFT code, 2 runs (168 atoms): 38 to 47 s each on one H200.", "HSE06 relaxation and single point, in our DFT code, 2 runs (168 atoms): 26 to 28 s each on one H200.", "r²SCAN force constants by finite differences, in our DFT code, 3 runs (168 atoms): 230 to 823 s each on 8 vCPUs (AMD EPYC, Intel Xeon).", "single points in HSE06, DD-PBE0, HISS, with the search for lower states, in our DFT code, 2 runs (168 atoms): 55 to 178 s each on one H100.", "HSE06 relaxation and single point, in our DFT code, 2 runs (168 atoms): 27 to 68 s each on one H100.", "the molecule O₂ in each method, in our DFT code (2 atoms): 231 s on 8 vCPUs (AMD EPYC).", "the molecule H₂ in each method, in our DFT code (2 atoms): 114 s on 8 vCPUs (AMD EPYC).", "single points in r²SCAN, HSE06, DD-PBE0, HISS, with the search for lower states, in our DFT code (168 atoms): 125 s on one H200.", "single points in HSE06, with the search for lower states, in our DFT code (168 atoms): 37 s on one H200."]}